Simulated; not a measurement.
{"formula": "HgCdS2", "space_group": "R3m", "property": "infrared spectrum", "method": {"name": "r²SCAN+rVV10, from the harmonic vibrations at Γ and the Born charges, with the response to a field in r²SCAN", "program": "dft", "known_error": "In our tests of r²SCAN on 200 measured infrared and Raman lines of 41 crystals, half of the frequencies were within 1.6% and nine in ten within 7%, soft ones worst, but no intensity was compared with a measurement."}, "notes": ["By symmetry, the optical modes are 3A1 + 3E, seen in both Raman and infrared spectra.", "Only a few kinds of bond are examined in naming a mode's motion, so it may also stretch others.", "The lines are at their harmonic, transverse frequencies. Stability away from Γ wasn't calculated. Intensities are areas, averaged over directions and for a mole of the formula as it's written. A relative one has the largest as 100. Brackets give the direction of the field that is absorbed. Only the main shares of the kinetic energy are given.", "The values leave out spin–orbit coupling."], "caution": "The crystal's structure or ground state is in some doubt; see the notes after the results.", "structure": {"cell": {"a": 4.156, "c": 20.303}, "sites": [["Hg", "3a", 0, 0, 0], ["Cd", "3a", 0, 0, 0.4991], ["S", "3a", 0, 0, 0.1258], ["S", "3a", 0, 0, 0.624]], "relaxed_in": "r²SCAN+rVV10", "starting_structure": "a calculated one from the Alexandria database"}, "values": {"infrared_active_lines": 6, "strongest_line_cm-1": 191, "its_intensity_km_per_mol": 792, "total_intensity_km_per_mol": 1402, "highest_polar_longitudinal_frequency_cm-1": 297, "lines": [{"frequency_cm-1": 26, "symmetry": "E (⊥ c)", "relative_intensity": 0, "raman_active": true, "kinetic_energy": "Cd 49%, Hg 37%"}, {"frequency_cm-1": 109, "symmetry": "A1 (∥ c)", "relative_intensity": 1, "raman_active": true, "kinetic_energy": "Cd 49%, Hg 43%"}, {"frequency_cm-1": 191, "symmetry": "E (⊥ c)", "relative_intensity": 100, "raman_active": true, "kinetic_energy": "S 87%", "motion": "stretches Hg–S"}, {"frequency_cm-1": 205, "symmetry": "A1 (∥ c)", "relative_intensity": 56, "raman_active": true, "kinetic_energy": "S 78%, Cd 19%", "motion": "stretches Cd–S and Hg–S"}, {"frequency_cm-1": 249, "symmetry": "E (⊥ c)", "relative_intensity": 19, "raman_active": true, "kinetic_energy": "S 83%, Cd 17%", "motion": "stretches Cd–S"}, {"frequency_cm-1": 296, "symmetry": "A1 (∥ c)", "relative_intensity": 0, "raman_active": true, "kinetic_energy": "S 97%", "motion": "stretches Cd–S and Hg–S"}]}, "ground_state": {"method": "r²SCAN+rVV10", "program": "dft", "energy_above_hull_meV_per_atom": 25, "magnetic_order": "none"}, "notes_on_the_results": {"notes": ["The Born charges, as means over directions and each element's atoms, are 2.74 for Hg, 2.27 for Cd and −2.51 for S.", "The remaining notes are on the crystal's structure and ground state.", "In r²SCAN+rVV10, a gap as narrow as this crystal's is often half the real one, or less."]}, "run_times": {"this_property": ["r²SCAN+rVV10 finite-difference Γ-point phonons with their ground state (4 atoms, 392 k-points): 17 s on 16 vCPUs (Intel Xeon).", "r²SCAN DFPT permittivity and Born charges with their ground state (4 atoms, 392 k-points, further k-points of its own for the field's response): 17 s on 16 vCPUs (Intel Xeon).", "Together these used 9.1 vCPU-minutes."]}}